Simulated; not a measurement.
{"formula": "TaVO5", "space_group": "P2_1/c", "property": "point defect", "of": {"defect": "F on O's site", "site": ["O", "4e", 0.0054, 0.5197, 0.2604]}, "method": {"name": "r²SCAN supercell at one k-point, searched from several starting structures in PBEsol, relaxed in VASP, given its energies by single points in our DFT code, corrected for its size, and set against HSE06's band edges", "program": "VASP 6.6.1 for the supercells' structures, with our DFT code for their energies, our DFT code for the band edges and the permittivity, and pydefect 0.10.1 for the correction", "known_error": "Twenty donors' levels were 0.15 eV from measured ones on average, but the seven deeper than 0.1 eV were 0.4 off and the worst 1.4; formation energies were 0.5 eV off for Schottky and Frenkel pairs, nearly all in halides, and a like calculation of neutral oxygen vacancies was 0.8 eV off. All those tests but the oxygen vacancies' had VASP's energies for the supercells, and not our DFT code's. The cells weren't relaxed again in our DFT code, which would usually change the energies only slightly. A capture's relaxation and emission peak are more sensitive to that."}, "notes": ["Only the nearest neighbours are listed, so longer bonds may be left out. In such a compound of Ta and V, HSE06's gap may be too wide as well as too narrow, and the levels' depths err with it. The edges' error also passes into the formation energies of charged states, and of those with a shallow or localised carrier.", "The remaining notes are on the crystal's structure and ground state.", "In our tests on thirteen oxides of pentavalent V, the gap in r²SCAN was from 13% narrower than the measured one to 30% wider, and more often wider."], "caution": "Some of these results are doubtful; see the notes after them.", "values": {"host_band_gap_eV": 3.6, "stable_charges": [1, 0], "further_charges_may_be_stable": true, "transition_levels": [{"charges": "+1/0", "above_valence_band_eV": 3.19, "below_conduction_band_eV": 0.42, "kind": "electron localised at the defect"}], "formation_energy_with_fermi_level_at_valence_band_top_eV": {"+1": -2.71, "0": 0.48}, "formation_energy_with_fermi_level_in_mid_gap_eV": -0.91, "growth_for_these_energies": {"favours_the_defect": "most", "chemical_potentials_from_elements_at_0_K_eV": {"F": -2.94, "O": -1.73}, "in_equilibrium_with": ["solid TaO₂F from our own calculations", "solid V₆O₁₁F from the Materials Project"]}, "unpaired_electrons": {"+1": 0, "0": 1}, "capture_of_a_carrier": {"charge_before": 0, "captures": "hole", "zero_phonon_line_eV": 3.18, "relaxation_energy_eV": 0.82, "mean_phonon_energy_meV": 101, "huang_rhys_factor": 8.1, "classical_barrier_to_nonradiative_capture_eV": 1.7, "emission_peak_if_radiative_eV": 2.36, "emission_width_at_300_K_eV": 0.69}}, "structure": {"cell": {"a": 13.778, "b": 5.53, "c": 13.901, "beta": 120.34}, "sites": [["Ta", "4e", 0.0587, 0.2472, 0.3578], ["Ta", "4e", 0.4413, 0.7486, 0.7991], ["V", "4e", 0.1544, 0.7406, 0.562], ["V", "4e", 0.3457, 0.2424, 0.9076], ["O", "4e", 0.0054, 0.5197, 0.2604], ["O", "4e", 0.0768, 0.7452, 0.1268], ["O", "4e", 0.1194, 0.5251, 0.9724], ["O", "4e", 0.128, 0.0237, 0.9925], ["O", "4e", 0.2045, 0.248, 0.3654], ["O", "4e", 0.2953, 0.7425, 0.1611], ["O", "4e", 0.3749, 0.522, 0.3669], ["O", "4e", 0.378, 0.0234, 0.3509], ["O", "4e", 0.423, 0.2371, 0.5499], ["O", "4e", 0.4971, 0.0192, 0.757]], "relaxed_in": "r²SCAN", "starting_structure": "a calculated one from the Materials Project"}, "ground_state": {"method": "r²SCAN", "program": "our DFT code", "energy_above_hull_meV_per_atom": 0, "magnetic_order": "none"}, "notes_on_the_results": {"notes": ["Charges from +1 to −1 were calculated, in a supercell of 112 atoms whose images lie 11.1 Å apart. There, at one mean-value k-point, away from Γ, VASP relaxed twelve defect structures with PBEsol, and then, with r²SCAN, the best at each charge that the defect held. A relaxation stops, often at its first step in the second functional, once it is predicted to gain under 4 meV more in the first or 8 meV in the second, and that gain is counted. One that runs out of steps may have up to 50 meV left. The size correction (after Kumagai and Oba) uses a static permittivity of 25 to 44 by axis. Of three sites it is on the one that is lowest at a charge of +1, by 0.40 and 0.41 eV in PBEsol. Its other charges were started only there, and on another site its levels may differ. Of the ten sites that O has, only three were calculated.", "Aligned by the mean electrostatic potential, HSE06's valence-band top lies 0.67 eV below r²SCAN's, and its conduction-band bottom 0.35 eV above r²SCAN's, whose gap is 2.58 eV with the supercell's settings. These values leave out spin–orbit coupling, which hardly changes the ground state's gap. Unless it is said below, a deep level stays put while those edges move, so its depth changes by that edge's shift.", "The formation energies and levels are from single points in our DFT code with r²SCAN, at the same k-point, on the structures that VASP relaxed: the perfect cell's and the defect's at a charge of +1, and also as the trapped electron distorts it. The elements' energies are our DFT code's too, as the chemical potentials are. The structures, the spins, the orbitals that decide which states count and the relaxation that follows a capture are VASP's. So are r²SCAN's own gap and band edges above, and the energy by which the perfect crystal traps a carrier, which therefore compares only roughly with the energies here.", "At the level (+1/0) the electron is localised on a single V (one with 4 O neighbours). Its energy is taken from the orbital that it fills, in the distorted cell with that orbital empty, since r²SCAN would spread it out, and moves with the conduction-band bottom from r²SCAN to HSE06. It isn't known whether the defect can turn negative, since no starting structure put a second electron into the first one's distortion.", "At a charge of +1, it has 2 Ta at 2.07 Å, where O had 2 Ta at 1.90 Å. At a charge of 0 the defect has the localised electron. 68% of its orbital is on one V. The V's 4 bonds to O, of 1.69 to 1.75 Å, lengthen by between 0.03 and 0.05 Å.", "At a charge of 0 the defect can capture a hole from the valence-band top, which frees 3.18 eV. The atoms then move, by 1.8 amu^½ Å in mass-weighted distance, and give 0.82 eV to phonons, so the emission peaks at 2.36 eV. Of that relaxation, 0.29 eV is the correction for the cell's size, mostly for the ions' polarisation beyond it. The motion and its forces are only those within the cell. By the forces that set off that motion, the phonons' mean energy is 101 meV, and so the Huang–Rhys factor is 8.1. That makes the band 0.68 eV wide at half its height in the cold, and 0.69 eV at 300 K. The two states' parabolas cross 1.7 eV up, which is the classical barrier to capture without light. Any error in HSE06's gap passes into these energies. Stiff modes rule the phonons' mean energy, so the Huang–Rhys factor is a lower bound. The hole is taken from its band's edge, though by this method it first traps itself in this crystal, by 0.56 eV, which would lower the zero-phonon line by as much. In our tests in GaN, this method's emission peaks were 0.15 to 0.9 eV too low.", "At a charge of −1 the extra electrons spread widely from each of the search's usual starting structures that settled in PBEsol, whose conduction band lies too low. So four distorted starting structures were relaxed again at a k-point where that band lies 0.26 eV higher. None gave a settled structure with those electrons localised in the gap. A DX centre isn't ruled out.", "By this method an electron also traps itself in the perfect crystal, by 0.20 eV, so no more than the rest of its depth binds it to the defect.", "F₂ and O₂ are taken as no richer than at 1000 K and 1 bar, and all else is at 0 K. With the Fermi level less than 2.71 eV above the valence-band top its energy is below zero, so it would form until it had pushed the Fermi level back."]}, "run_times": {"this_property": ["Our DFT code, HSE06 single point (56 atoms, 8 k-points): 3.6 min on 32 vCPUs (AMD EPYC).", "Our DFT code, r²SCAN single point with band energies (56 atoms, 30 k-points, bands at 4 k-points): 22 s on 16 vCPUs (AMD EPYC).", "Our DFT code, r²SCAN single point with band energies (56 atoms, 30 k-points, bands at 12 k-points): 3.0 min on 4 vCPUs (Intel Xeon).", "Our DFT code, r²SCAN DFPT Γ-point phonons, permittivity and Born charges with their ground state (56 atoms, 16 k-points, further k-points of its own for the field's response): 8.1 min on 16 vCPUs (AMD EPYC).", "pydefect, finite-size charge corrections, 15 runs: 2 to 6 s each on 4 vCPUs, summing to 40 s.", "Our DFT code, r²SCAN single point, 3 runs (112 atoms, 1 k-point): from 45 s to 2.6 min (charged cell) on 4 vCPUs (Intel Xeon), summing to 5.5 min.", "Its runs, timed or not, include those on the perfect crystal, and any on an element, but not those behind its hull of competing phases."]}}